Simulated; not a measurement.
{"formula": "Zn(VO)2(PO4)2", "space_group": "Fdd2", "property": "refractive index and optical absorption", "method": {"name": "r²SCAN+U by independent particles, moved to HSE06's gap, without excitons, local fields, phonons or spin–orbit coupling", "program": "dft", "known_error": "We have no test on magnets, and in our tests on 54 other crystals with direct gaps over 1.2 eV, it missed the refractive index measured below the gap by 3% on average."}, "notes": ["In a magnet one shift for all transitions is crude, and those within an ion's own shell, which colour many such crystals, are missing.", "The onsets share the error of HSE06's gap. In our tests on seven magnetic oxides of Ti or V, HSE06's gap was 0.9 to 2.2 eV wider than the measured one.", "Coordinates of k are in the reciprocal axes of the conventional cell.", "The remaining notes are on the crystal's structure and ground state.", "r²SCAN+U can choose the wrong magnetic order, or give one to a crystal that really has none.", "A U can give moments to a compound with one d electron that really has none, as it does the metal SrVO₃, and VO₂, whose ions really pair."], "caution": "The crystal's structure or ground state is in some doubt; see the notes after the results.", "structure": {"cell": {"a": 11.126, "b": 15.916, "c": 7.129}, "sites": [["Zn", "8a", 0, 0, 0], ["V", "16b", 0.1091, 0.115, 0.6254], ["P", "16b", 0.0056, 0.2927, 0.5087], ["O", "16b", 0.0091, 0.4185, 1.0098], ["O", "16b", 0.0082, 0.1401, 0.8566], ["O", "16b", 0.0194, 0.339, 0.6935], ["O", "16b", 0.1136, 0.2339, 0.4686], ["O", "16b", 0.1103, 0.2625, 0.0299]], "relaxed_in": "r²SCAN+U (U = 1 eV on V)", "starting_structure": "a calculated one from the Alexandria database"}, "values": {"refractive_index_at_long_wavelengths": 1.98, "electronic_permittivity": 3.94, "refractive_index_at_589_nm": 2.04, "refractive_index_at_589_nm_by_polarisation": {"along a": 2.16, "along b": 1.91, "along c": 2.04}, "birefringence_at_long_wavelengths": 0.221, "birefringence_at_589_nm": 0.25, "abbe_number": 24, "onset_of_direct_absorption_at_1_per_μm_eV": 3.23, "onset_above_band_gap_eV": 0.09, "onset_of_direct_absorption_at_10_per_μm_eV": 4.71, "direct_absorption_at_589_nm_per_μm": 0, "efficiency_of_an_ideal_solar_cell_0.5_μm_thick_by_direct_absorption_percent": 2.5}, "ground_state": {"method": "r²SCAN+U", "program": "dft", "energy_above_hull_meV_per_atom": 54, "magnetic_order": "ferromagnetic", "kind_of_order_is_decided_in_this_method": false}, "notes_on_the_results": {"notes": ["Every transition is moved up by 1.55 eV, which makes the least direct gap 3.15 eV, as in HSE06. That is also its band gap, to within 0.02 eV.", "The transition across r²SCAN+U's least direct gap, at a point near k = (0, 0.67, 0), is weak: its Kane energy 2|p|²/m is 0.03 eV, as a mean over polarisations (0.00 along a, 0.04 along b and 0.05 along c). The first transition at that point whose mean Kane energy is 1 eV or more lies 2.32 eV higher.", "The polarisations' onsets lie close together: their spread, from where one reaches 1 per μm to where all do, is 0.08 eV.", "Up to 10 eV, the mean ε₂, smoothed by 0.1 eV, has peaks of 0.34 at 3.5 eV and 3.9 at 6.3 eV.", "Sunlight (AM1.5G) offers 1.2 mA/cm² above the band gap of 3.13 eV, of which a film 500 nm thick on a mirror, with no reflection at its front, absorbs 0.9. With only the radiative loss of a perfect absorber with that gap, a film's efficiency would be 2.5%.", "The remaining notes are on the crystal's structure and ground state.", "The magnetic order is undecided, since the lowest states are too close to rank with confidence."]}, "run_times": {"this_property": ["HSE06 single point with band energies (30 atoms, 32 k-points, bands at 5 k-points, spin-polarised): 2.0 min on 16 vCPUs (AMD EPYC).", "r²SCAN+U single point with independent-particle optics (30 atoms, 135 k-points, 206 bands, k·p interpolation between the k-points, spin-polarised): 1.8 min on 16 vCPUs (AMD EPYC).", "r²SCAN+U single point with independent-particle optics (30 atoms, 135 k-points, 1 k-point for the optics, 60 empty bands, spin-polarised): 78 s on 16 vCPUs (AMD EPYC).", "Together these used 82 vCPU-minutes."]}}